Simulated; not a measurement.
{"material": "Ba₀.₅Pb₀.₅HfO₃/CaZrO₃ on Sr₀.₅Ca₀.₅ZrO₃(001)", "family": "junctions of perovskite oxides", "design": {"substrate": "Sr0.5Ca0.5ZrO3", "face": "001", "first": "Ba0.5Pb0.5HfO3", "second": "CaZrO3"}, "junction": "Ba₀.₅Pb₀.₅HfO₃/CaZrO₃ on Sr₀.₅Ca₀.₅ZrO₃(001)", "structure": "perovskite", "substrate": "Sr₀.₅Ca₀.₅ZrO₃", "face": "(001)", "method": {"program": "dft", "version": "0.2.0 for most permittivities and relaxations of superlattices", "settings": "PAW at 520 eV. Each layer is relaxed in r²SCAN as a strained bulk crystal. Its band edges are those of a dielectric-dependent hybrid, which is PBE0 with its share of exact exchange set once to the inverse of the layer's electronic permittivity in r²SCAN. r²SCAN adds the shifts from a finer k-mesh and from spin–orbit coupling. The potentials at the atoms of an r²SCAN superlattice line up the two layers, whose middles are held while the interfaces relax, and the barriers are the mean of its two interfaces'."}, "check_against_measurements": {"summary": "The barrier for holes was compared with five measured junctions (Schafranek et al., 2011; Treske et al., 2015; Baniecki et al., 2017; Kim et al., 2019; Hoffmann et al., 2026), which are too few for a verdict. Two of the five are photoemission values that their authors think 0.3 and 0.4 eV too small, and two more junctions were left out since laboratories disagree. Its mean error was 0.58 eV in a value, more than the measured values' mean size of 0.34 eV, and 0.43 eV in a change between two junctions, which beats predicting no change (0.73 eV) only through one of the five. Two barriers calculated as 1.1 eV were measured as 0.16 and 0.30 eV, and one calculated as −0.54 eV as 0.15 eV. HSE06, which hadn't been chosen beforehand, did better on the same five, with 0.37 eV in a value and 0.16 eV in a change. The barrier for electrons did worse than predicting no change, with a mean error of 1.2 eV on six junctions, whose values were derived from valence offsets and gaps, or from tunnelling fits that their authors call underestimates (Kim et al., 2017 and 2019; Cho et al., 2021). Alloys and the gaps are unchecked.", "properties": {"barrier for holes": {"bar": "missed, with too few cases, an error in a change of 0.43 eV, against a bar of 0.35 and 0.73 for predicting no change, and an error in a value of 0.58 eV, against a bar of 0.17", "least_change_taken_as_resolved": "0.75 eV"}}, "failed": {"barrier for electrons": "an error in a change of 0.83 eV, against a bar of 0.13 and 0.27 for predicting no change"}}, "warnings": "An alloy is one small ordered cell, the interfaces are undoped, and the atoms don't vibrate. Whether a layer could be grown, or would relax its strain, separate or take another structure, is untested. Each bulk layer keeps a centre of inversion, so a ferroelectric is calculated unpolarised. The superlattice's free planes can polarise. In five junctions with a titanate, barring their moves in the plane changed the r²SCAN line-up by up to 0.05 eV. Relaxed in the DFT code's r²SCAN, eleven alloys' lattice constants lay from 0.1% below to 0.8% above the interpolated ones, so an alloy's strains can be out by that much. Two B cations in equal amounts are in rock-salt order, whose gap may be far from a random alloy's. The layers share an AO plane at one interface and a BO₂ plane at the other, and the barriers are the mean of the two. Those planes leave no charge even where the cations' valences differ, so any electron gas is left out.", "definitions": "The barrier for electrons is the second layer's conduction edge less the first's, and that for holes is the first's valence edge less the second's. Of the four methods, the last is the result, and the only one that the check against measurements speaks of. The substrate only sets the lattice in the plane. Strain is positive under tension, against a lattice that in an alloy is interpolated linearly between calculated ones.", "barriers_from_the_first_layer_into_the_second_eV": {"r²SCAN": {"electrons": 0.15, "holes": 0.389}, "HSE06": {"electrons": 0.333, "holes": 0.654}, "dielectric-dependent hybrid": {"electrons": 0.447, "holes": 0.833}, "that hybrid with spin–orbit coupling": {"electrons": 1.23, "holes": 0.831}}, "calculated_alignment": "straddling (type I)", "layers": [{"material": "Ba₀.₅Pb₀.₅HfO₃", "is_an_ordered_model_of_an_alloy": true, "strains_along_the_cell_vectors_in_the_plane_percent": [-2.03, -2.03], "principal_strains_in_the_plane_percent": [-2.03, -2.03], "strain_along_the_growth_percent": 1.91, "mean_bonds_A": {"Hf–O": 2.076}, "mean_B_O_B_angles_degrees": {"in the plane": 161.4, "across the plane": 173.9}, "electronic_permittivity_r2scan": 5.06, "share_of_exact_exchange": 0.198, "orbitals_of_the_edges_r2scan": {"valence": {"O 2p": 0.786, "Pb 6s": 0.208}, "conduction": {"O 2s": 0.111, "O 2p": 0.089, "Hf 5s": 0.006, "Hf 6s": 0.008, "Hf 5d": 0.034, "Ba 5s": 0.007, "Ba 6s": 0.052, "Pb 6p": 0.691}}, "gap_eV": {"r²SCAN": 3.884, "HSE06": 4.495, "dielectric-dependent hybrid": 4.809, "that hybrid with spin–orbit coupling": 4.02}, "structure_before_relaxing_A": {"symbols": ["O", "O", "O", "O", "O", "O", "O", "O", "O", "O", "O", "O", "Hf", "Hf", "Hf", "Hf", "Ba", "Pb", "Ba", "Pb"], "cell": [[5.742, 0.0, 0.0], [0.0, 5.742, 0.0], [0.0, 0.0, 8.390636]], "positions": [[1.29195, 1.57905, -0.209784], [4.16295, 1.29195, 0.209784], [1.57905, 4.45005, -0.209784], [4.45005, 4.16295, 0.209784], [0.287076, 0.0, 2.097659], [2.583924, 2.871, 2.097659], [1.57905, 1.29195, 4.405102], [4.45005, 1.57905, 3.985534], [1.29195, 4.16295, 4.405102], [4.16295, 4.45005, 3.985534], [-0.287076, 0.0, 6.292977], [3.158076, 2.871, 6.292977], [0.0, 0.0, 0.0], [2.871, 2.871, 0.0], [0.0, 0.0, 4.195318], [2.871, 2.871, 4.195318], [2.871, 0.0, 2.097659], [0.0, 2.871, 2.097659], [2.871, 0.0, 6.292977], [0.0, 2.871, 6.292977]]}, "structure_after_relaxing_A": {"symbols": ["O", "O", "O", "O", "O", "O", "O", "O", "O", "O", "O", "O", "Hf", "Hf", "Hf", "Hf", "Ba", "Pb", "Ba", "Pb"], "cell": [[5.742, 0.0, 0.0], [0.0, 5.742, 0.0], [0.0, -0.026162, 8.445982]], "positions": [[1.200492, 1.645815, 8.385276], [4.07697, 1.207637, 0.042815], [1.66503, 4.508201, 8.403167], [4.541508, 4.070024, 0.060706], [0.068316, -0.00654, 2.111495], [2.714621, 2.86446, 2.111495], [1.66503, 1.194556, 4.265806], [4.541508, 1.658896, 4.162285], [1.200492, 4.056943, 4.283697], [4.07697, 4.521282, 4.180176], [5.673684, -0.019621, 6.334486], [3.027379, 2.851379, 6.334486], [0.0, 0.0, -0.0], [2.871, 2.871, -0.0], [0.0, -0.013081, 4.222991], [2.871, 2.857919, 4.222991], [2.884222, -0.00654, 2.111495], [0.109473, 2.86446, 2.111495], [2.857778, -0.019621, 6.334486], [-0.109473, 2.851379, 6.334486]]}}, {"material": "CaZrO₃", "is_an_ordered_model_of_an_alloy": false, "strains_along_the_cell_vectors_in_the_plane_percent": [1.25, 1.25], "principal_strains_in_the_plane_percent": [1.25, 1.25], "strain_along_the_growth_percent": -0.75, "mean_bonds_A": {"Zr–O": 2.109}, "mean_B_O_B_angles_degrees": {"in the plane": 147.4, "across the plane": 143.3}, "electronic_permittivity_r2scan": 4.26, "share_of_exact_exchange": 0.235, "orbitals_of_the_edges_r2scan": {"valence": {"O 2p": 0.991, "Zr 4p": 0.009}, "conduction": {"O 2p": 0.029, "Zr 4d": 0.971}}, "gap_eV": {"r²SCAN": 4.422, "HSE06": 5.482, "dielectric-dependent hybrid": 6.089, "that hybrid with spin–orbit coupling": 6.08}, "structure_before_relaxing_A": {"symbols": ["O", "O", "O", "O", "O", "O", "O", "O", "O", "O", "O", "O", "Zr", "Zr", "Zr", "Zr", "Ca", "Ca", "Ca", "Ca"], "cell": [[5.742, 0.0, 0.0], [0.0, 5.742, 0.0], [0.0, 0.0, 7.960351]], "positions": [[1.29195, 1.57905, -0.199009], [4.16295, 1.29195, 0.199009], [1.57905, 4.45005, -0.199009], [4.45005, 4.16295, 0.199009], [0.2871, 0.0, 1.990088], [2.5839, 2.871, 1.990088], [1.29195, 1.57905, 4.179185], [4.16295, 1.29195, 3.781167], [1.57905, 4.45005, 4.179185], [4.45005, 4.16295, 3.781167], [-0.2871, 0.0, 5.970264], [3.1581, 2.871, 5.970264], [0.0, 0.0, 0.0], [2.871, 2.871, 0.0], [0.0, 0.0, 3.980176], [2.871, 2.871, 3.980176], [2.871, 0.0, 1.990088], [0.0, 2.871, 1.990088], [2.871, 0.0, 5.970264], [0.0, 2.871, 5.970264]]}, "structure_after_relaxing_A": {"symbols": ["O", "O", "O", "O", "O", "O", "O", "O", "O", "O", "O", "O", "Zr", "Zr", "Zr", "Zr", "Ca", "Ca", "Ca", "Ca"], "cell": [[5.742, 0.0, 0.0], [0.0, 5.742, 0.0], [0.0, 0.0, 7.959666]], "positions": [[1.158279, 1.71273, 7.514139], [4.029279, 1.15827, 0.445527], [1.712721, 4.58373, 7.514139], [4.583721, 4.02927, 0.445527], [0.616435, 0.234451, 1.989916], [2.254565, 3.105451, 1.989916], [1.158279, 1.71273, 4.42536], [4.029279, 1.15827, 3.534306], [1.712721, 4.58373, 4.42536], [4.583721, 4.02927, 3.534306], [5.125565, -0.234451, 5.969749], [3.487435, 2.636549, 5.969749], [-0.0, 0.0, 0.0], [2.871, 2.871, 0.0], [0.0, 0.0, 3.979833], [2.871, 2.871, 3.979833], [2.931828, -0.259861, 1.989916], [-0.060828, 2.611139, 1.989916], [2.810172, 0.259861, 5.969749], [0.060828, 3.130861, 5.969749]]}}], "superlattice": {"thicknesses_A": {"Ba₀.₅Pb₀.₅HfO₃": 23.2, "CaZrO₃": 25.9}, "atoms_held": [1, 3, 6, 8, 11, 14, 17, 20, 23, 26, 29, 31, 34, 36, 39, 42, 45, 48, 51, 53, 56, 59, 63, 66, 70, 73, 76, 79, 82, 85, 89, 92, 95, 98, 102, 105, 108, 111, 115, 118], "structure_before_relaxing_A": {"symbols": ["O", "O", "O", "O", "O", "O", "O", "O", "O", "O", "O", "O", "O", "O", "O", "O", "O", "O", "O", "O", "O", "O", "O", "O", "O", "O", "O", "O", "O", "O", "O", "O", "O", "Hf", "Hf", "Hf", "Hf", "Hf", "Hf", "Hf", "Hf", "Hf", "Hf", "Hf", "Ba", "Ba", "Ba", "Pb", "Pb", "Pb", "Ba", "Ba", "Pb", "Pb", "Pb", "O", "O", "O", "O", "O", "O", "O", "O", "O", "O", "O", "O", "O", "O", "O", "O", "O", "O", "O", "O", "O", "O", "O", "O", "O", "O", "O", "O", "O", "O", "O", "O", "O", "O", "O", "O", "O", "O", "O", "Zr", "Zr", "Zr", "Zr", "Zr", "Zr", "Zr", "Zr", "Zr", "Zr", "Zr", "Zr", "Zr", "Ca", "Ca", "Ca", "Ca", "Ca", "Ca", "Ca", "Ca", "Ca", "Ca", "Ca", "Ca", "Ca"], "cell": [[5.742, 0.0, 0.0], [0.0, 5.742, 0.0], [0.0, -0.071946, 49.095365]], "positions": [[1.200492, 1.600031, 49.034659], [1.200492, 1.645815, 8.385276], [1.200492, 1.619653, 16.831258], [4.07697, 1.181475, 8.488797], [4.07697, 1.155313, 16.934779], [1.66503, 4.462417, 49.05255], [1.66503, 4.508201, 8.403167], [1.66503, 4.482039, 16.849149], [4.541508, 4.043862, 8.506688], [4.541508, 4.0177, 16.95267], [0.068316, 5.73546, 2.111495], [0.068316, 5.709298, 10.557477], [0.068316, 5.683136, 19.003459], [2.714621, 2.86446, 2.111495], [2.714621, 2.838298, 10.557477], [2.714621, 2.812136, 19.003459], [1.66503, 1.194556, 4.265806], [1.66503, 1.168394, 12.711788], [1.66503, 1.142232, 21.15777], [4.541508, 1.658896, 4.162285], [4.541508, 1.632734, 12.608267], [4.541508, 1.606572, 21.054249], [1.200492, 4.056943, 4.283697], [1.200492, 4.030781, 12.729679], [1.200492, 4.004619, 21.175661], [4.07697, 4.521282, 4.180176], [4.07697, 4.49512, 12.626158], [4.07697, 4.468958, 21.07214], [5.673684, 5.722379, 6.334486], [5.673684, 5.696217, 14.780468], [3.027379, 2.851379, 6.334486], [3.027379, 2.825217, 14.780468], [3.027379, 2.799055, 23.22645], [0.0, -0.0, 0.0], [0.0, 5.715838, 8.445982], [0.0, 5.689676, 16.891964], [2.871, 2.844838, 8.445982], [2.871, 2.818676, 16.891964], [0.0, 5.728919, 4.222991], [0.0, 5.702757, 12.668973], [0.0, 5.676595, 21.114955], [2.871, 2.857919, 4.222991], [2.871, 2.831757, 12.668973], [2.871, 2.805595, 21.114955], [2.884222, 5.73546, 2.111495], [2.884222, 5.709298, 10.557477], [2.884222, 5.683136, 19.003459], [0.109473, 2.86446, 2.111495], [0.109473, 2.838298, 10.557477], [0.109473, 2.812136, 19.003459], [2.857778, 5.722379, 6.334486], [2.857778, 5.696217, 14.780468], [5.632527, 2.851379, 6.334486], [5.632527, 2.825217, 14.780468], [5.632527, 2.799055, 23.22645], [1.158279, 1.640784, 24.77084], [1.158279, 1.640784, 32.730506], [1.158279, 1.640784, 40.690172], [4.029279, 1.086324, 25.661894], [4.029279, 1.086324, 33.62156], [4.029279, 1.086324, 41.581226], [4.029279, 1.15827, 0.445527], [1.712721, 4.511784, 24.77084], [1.712721, 4.511784, 32.730506], [1.712721, 4.511784, 40.690172], [4.583721, 3.957325, 25.661894], [4.583721, 3.957325, 33.62156], [4.583721, 3.957324, 41.581226], [4.583721, 4.02927, 0.445527], [0.616435, 0.162506, 27.206283], [0.616435, 0.162506, 35.165949], [0.616435, 0.162506, 43.125615], [2.254565, 3.033506, 27.206283], [2.254565, 3.033506, 35.165949], [2.254565, 3.033506, 43.125615], [1.158279, 1.640784, 29.641727], [1.158279, 1.640784, 37.601393], [1.158279, 1.640784, 45.561059], [4.029279, 1.086324, 28.750673], [4.029279, 1.086324, 36.710339], [4.029279, 1.086324, 44.670005], [1.712721, 4.511784, 29.641727], [1.712721, 4.511784, 37.601393], [1.712721, 4.511784, 45.561059], [4.583721, 3.957325, 28.750673], [4.583721, 3.957324, 36.710339], [4.583721, 3.957325, 44.670005], [5.125565, 5.435604, 23.22645], [5.125565, 5.435604, 31.186116], [5.125565, 5.435604, 39.145782], [5.125565, 5.435604, 47.105448], [3.487435, 2.564604, 31.186116], [3.487435, 2.564604, 39.145782], [3.487435, 2.564604, 47.105448], [0.0, 5.670054, 25.216367], [0.0, 5.670054, 33.176033], [0.0, 5.670055, 41.135699], [2.871, 2.799054, 25.216367], [2.871, 2.799054, 33.176033], [2.871, 2.799054, 41.135699], [2.871, 2.871, 0.0], [0.0, 5.670054, 29.1962], [0.0, 5.670055, 37.155866], [0.0, 5.670055, 45.115532], [2.871, 2.799054, 29.1962], [2.871, 2.799054, 37.155866], [2.871, 2.799054, 45.115532], [2.931828, 5.410194, 27.206283], [2.931828, 5.410194, 35.165949], [2.931828, 5.410194, 43.125615], [5.681172, 2.539194, 27.206283], [5.681172, 2.539194, 35.165949], [5.681172, 2.539194, 43.125615], [2.810172, 0.187916, 23.22645], [2.810172, 0.187916, 31.186116], [2.810172, 0.187916, 39.145782], [2.810172, 0.187916, 47.105448], [0.060828, 3.058915, 31.186116], [0.060828, 3.058915, 39.145782], [0.060828, 3.058916, 47.105448]]}, "structure_after_relaxing_A": {"symbols": ["O", "O", "O", "O", "O", "O", "O", "O", "O", "O", "O", "O", "O", "O", "O", "O", "O", "O", "O", "O", "O", "O", "O", "O", "O", "O", "O", "O", "O", "O", "O", "O", "O", "Hf", "Hf", "Hf", "Hf", "Hf", "Hf", "Hf", "Hf", "Hf", "Hf", "Hf", "Ba", "Ba", "Ba", "Pb", "Pb", "Pb", "Ba", "Ba", "Pb", "Pb", "Pb", "O", "O", "O", "O", "O", "O", "O", "O", "O", "O", "O", "O", "O", "O", "O", "O", "O", "O", "O", "O", "O", "O", "O", "O", "O", "O", "O", "O", "O", "O", "O", "O", "O", "O", "O", "O", "O", "O", "O", "Zr", "Zr", "Zr", "Zr", "Zr", "Zr", "Zr", "Zr", "Zr", "Zr", "Zr", "Zr", "Zr", "Ca", "Ca", "Ca", "Ca", "Ca", "Ca", "Ca", "Ca", "Ca", "Ca", "Ca", "Ca", "Ca"], "cell": [[5.742, 0.0, 0.0], [0.0, 5.742, 0.0], [0.0, -0.071946, 49.095365]], "positions": [[1.210958, 1.584297, 48.74655], [1.200492, 1.645815, 8.385276], [1.216818, 1.595649, 16.835017], [4.07697, 1.181475, 8.488797], [4.083893, 1.161792, 16.957669], [1.701187, 4.488536, 48.739622], [1.66503, 4.508201, 8.403167], [1.655397, 4.473388, 16.830271], [4.541508, 4.043862, 8.506688], [4.531123, 4.021441, 16.923832], [0.176812, 5.589292, 2.106294], [0.068316, 5.709298, 10.557477], [0.063052, 5.551634, 19.009629], [2.609252, 2.894919, 2.107177], [2.714621, 2.838298, 10.557477], [2.685272, 2.843685, 19.008924], [1.622546, 1.203538, 4.312479], [1.66503, 1.168394, 12.711788], [1.682465, 1.100233, 21.308942], [4.430295, 1.540673, 4.125369], [4.541508, 1.632734, 12.608267], [4.554333, 1.638661, 20.822059], [1.229467, 4.082643, 4.354254], [1.200492, 4.030781, 12.729679], [1.185307, 4.011641, 21.191947], [4.146591, 4.421022, 4.120518], [4.07697, 4.49512, 12.626158], [3.98233, 4.543681, 21.197158], [5.643635, 5.591656, 6.338472], [5.673684, 5.696217, 14.780468], [3.042074, 2.872701, 6.337148], [3.027379, 2.825217, 14.780468], [3.179999, 2.536041, 23.169552], [-0.019094, 0.039294, -0.025844], [0.0, 5.715838, 8.445982], [-0.004254, 5.693927, 16.888104], [2.871, 2.844838, 8.445982], [2.863352, 2.822264, 16.895304], [0.000925, 5.7468, 4.222275], [0.0, 5.702757, 12.668973], [-0.023182, 5.682554, 21.119612], [2.842231, 2.845752, 4.219689], [2.871, 2.831757, 12.668973], [2.879063, 2.816805, 21.124753], [2.877697, 5.727511, 2.139565], [2.884222, 5.709298, 10.557477], [2.870236, 5.706261, 19.023668], [0.030717, 3.032818, 2.171957], [0.109473, 2.838298, 10.557477], [0.09177, 2.913996, 18.969048], [2.861275, 5.727939, 6.324533], [2.857778, 5.696217, 14.780468], [5.629069, 2.998304, 6.354456], [5.632527, 2.825217, 14.780468], [5.684729, 2.676145, 23.143115], [1.096424, 1.744636, 25.030238], [1.158279, 1.640784, 32.730506], [1.164711, 1.638961, 40.679713], [4.06696, 1.144261, 25.623139], [4.029279, 1.086324, 33.62156], [4.038364, 1.098479, 41.58916], [4.030138, 1.129313, 0.176299], [1.848372, 4.647292, 24.786212], [1.712721, 4.511784, 32.730506], [1.708274, 4.510327, 40.680655], [4.593681, 4.004549, 25.584958], [4.583721, 3.957325, 33.62156], [4.579031, 3.968269, 41.584222], [4.64739, 3.982206, 0.242992], [0.623988, 0.122055, 27.20827], [0.616435, 0.162506, 35.165949], [0.631547, 0.176807, 43.122044], [2.281792, 3.088698, 27.212618], [2.254565, 3.033506, 35.165949], [2.24149, 3.043543, 43.118056], [1.181685, 1.632125, 29.628301], [1.158279, 1.640784, 37.601393], [1.140469, 1.676911, 45.569989], [4.048384, 1.094975, 28.731096], [4.029279, 1.086324, 36.710339], [4.040306, 1.108497, 44.680712], [1.712332, 4.500331, 29.671174], [1.712721, 4.511784, 37.601393], [1.745761, 4.554003, 45.550448], [4.602488, 3.95652, 28.738105], [4.583721, 3.957324, 36.710339], [4.578117, 3.985968, 44.660684], [5.355288, 5.908644, 23.170965], [5.123743, 5.437689, 31.184352], [5.125565, 5.435604, 39.145782], [5.191882, 5.437662, 47.103557], [3.49916, 2.565307, 31.185679], [3.487435, 2.564604, 39.145782], [3.445785, 2.609565, 47.084949], [0.08342, 5.630346, 25.224083], [0.0, 5.670054, 33.176033], [0.004481, 5.675193, 41.133459], [2.854356, 2.796129, 25.241365], [2.871, 2.799054, 33.176033], [2.8693, 2.804298, 41.132596], [2.913864, 2.898297, -0.022616], [0.009461, 5.66672, 29.201671], [0.0, 5.670055, 37.155866], [0.024789, 5.67673, 45.104761], [2.891949, 2.812734, 29.199688], [2.871, 2.799054, 37.155866], [2.856781, 2.811116, 45.100062], [2.966282, 5.4386, 27.161926], [2.931828, 5.410194, 35.165949], [2.950857, 5.417373, 43.138009], [5.703291, 2.517222, 27.168811], [5.681172, 2.539194, 35.165949], [5.667404, 2.546259, 43.131181], [2.971101, 0.071764, 23.089375], [2.810044, 0.191902, 31.188706], [2.810172, 0.187916, 39.145782], [2.857076, 0.193777, 47.135001], [0.077972, 3.058939, 31.176028], [0.060828, 3.058915, 39.145782], [0.036899, 3.055825, 47.164215]]}}, "run_times": ["r²SCAN relaxation of a strained layer in the DFT code, 4 runs (20 atoms): 44 to 80 s each on 16 vCPUs (Intel Xeon).", "r²SCAN bands and permittivity of a strained layer in the DFT code, 2 runs (20 atoms): 67 to 125 s each on 16 vCPUs (AMD EPYC, Intel Xeon).", "r²SCAN, HSE06, dielectric-dependent hybrid and spin–orbit levels of a strained layer in the DFT code, 2 runs (20 atoms): 151 to 248 s each on 16 vCPUs (Intel Xeon).", "r²SCAN relaxation of the superlattice (120 atoms): 309 s on 16 vCPUs (AMD EPYC)."]}